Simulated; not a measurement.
{"material": "amorphous SiO₂/largely crystalline HfO₂ with an oxide layer of 50% Dy and 50% W", "family": "dipole layers between amorphous silica and largely crystalline hafnia", "design": {"dopant": "Dy", "codopant": "W", "share": 50}, "added_cations_1e14_per_cm2": {"Dy": 3.63, "W": 3.63}, "method": "Learned potentials made this structure. NEP89 quenched the two films, and PET-MAD relaxed them, and then, with every mass set to 25 u, melted the middle of the stack at 5000 K, held it at 3200 K for 4.5 ps, cooled it to 1400 K in 9 ps and then to 100 K, and relaxed it. r²SCAN in our DFT code at 500 eV (PAW, Γ point, dipole correction) then relaxed it for up to 12 steps, towards 0.12 eV/Å. Atoms tagged 0 stayed where the potentials put them, and those tagged 2 moved as one body. The undoped stacks' and crystalline oxides' values were calculated beforehand in our DFT code, with the same PAW files. A threshold shift is the vacuum step of a blank, which is the same stack with a layer of HfO₂, less this stack's. The learned potential is poor for open 4f shells, so it melted Y in place of Dy, and only the DFT relaxation tells the two apart. There Dy is trivalent, with its 4f electrons held in the core, so their levels are left out of the gap.", "check_against_measurements": "This method missed its check: for six elements, differences between mean shifts were 0.32 V off, where 0.25 was allowed and predicting no change gives 0.44. That supports a large change's direction, and not its size. The other quantities are unchecked. Measured with Dy alone, in other stacks: about −0.25 V from a 1 nm cap, of which an unknown share reached the interface (Van Elshocht et al., Journal of Vacuum Science and Technology B 27, 209, 2009). No measured shift was compared for W.", "limits": "There is no silicon channel, gate metal or fixed charge, and the layer was put at the interface by hand. The potentials have no explicit long-range electrostatics. PET-MAD's energies favour large dipoles more than r²SCAN's do, so it probably exaggerates differences between layers. The slab's free faces can set its gap. The melt's height is fixed by an assumed volume for each oxide, which the added thickness mostly repeats.", "note": "This is one small glass. Its step scatters from glass to glass by 0.6 to 1.2 V, depending on the layer, so only the mean of many is a prediction. A state's shares are as our DFT code divides it among the atoms, and another division would give other shares.", "caution": "Some of these results are doubtful; see the notes after them.", "zero_of_the_shifts": "The blank only adds HfO₂ to HfO₂, which should shift nothing, yet its vacuum step lies 0.26 ± 0.05 V from that of the stack with no layer, for an unknown cause. So the zero of these shifts is unsure by about that much, and those from the blank were mostly more negative than the measured ones.", "threshold_shift_of_all_cells_V": {"mean": -0.297, "standard_error": 0.073, "cells": 128, "mean_from_the_stack_with_no_layer": -0.032}, "r2SCAN": {"vacuum_step_hafnia_less_silica_eV": -1.852, "slab_gap_eV": 3.648, "highest_filled_state_shares": {"Si": 0.01, "O": 0.95, "Hf": 0.01, "Dy": 0.01, "W": 0.02}, "lowest_empty_state_shares": {"Si": 0.01, "O": 0.39, "Hf": 0.02, "Dy": 0.02, "W": 0.56}, "threshold_shift_V": 0.069, "largest_force_left_eV_per_angstrom": 0.097, "dopants": {"Dy": {"effective_coordination_number": 4.96, "oxygen_bond_angstrom": 2.231, "share_of_its_oxygens_on_Si": 0.41, "share_of_its_oxygens_on_Hf": 0.18}, "W": {"effective_coordination_number": 4.36, "oxygen_bond_angstrom": 1.831, "share_of_its_oxygens_on_Si": 0.11, "share_of_its_oxygens_on_Hf": 0.42}}, "Si_O_Si_bridges": 43, "oxygens_on_one_Si": 10, "O_O_bonds": 0}, "structure_from_the_learned_potentials": {"cell_angstrom": [10.5, 10.5, 30.0], "elements": "Si Si Si O O Si O Si O O O O O Si O Si O Si O O O Si O O Si O O O O O Si Si Si O Si Si O Si O O O O Si O Si O O O O O Si Si O O O Si Si O O O Si O O Si O O O O O O O O O O Hf O Hf Hf Hf O O Hf O O O O O O Hf Hf O Hf Hf O O Hf Hf O O Hf Hf Hf O O O Hf O Hf O Hf Hf O O O O O Hf O O Hf O O O O O O O O O O Hf O O O O O Hf O O Hf O O O Hf Dy O O O O O W O Dy W O O Dy Dy O O O O O O W O O O O W", "tags": "01111111100001010101110111110010001100111110011111000000000100001001011121112222112112211221212212122121211122121112112211112121121122212122222111111111111111111111111111", "positions_angstrom": [[6.223, 4.49, 6.537], [6.04, 4.281, 9.622], [8.409, 2.772, 10.599], [5.92, 2.129, 12.494], [8.58, 8.448, 12.648], [0.8, 5.708, 10.974], [0.81, 5.07, 9.476], [9.83, 6.861, 17.234], [2.731, 8.804, 18.933], [4.187, 0.811, 5.886], [7.568, 8.087, 5.988], [6.368, 3.982, 8.065], [7.666, 4.291, 5.789], [4.724, 8.281, 12.369], [9.73, 7.758, 7.469], [7.372, 1.963, 13.237], [4.166, 2.169, 8.081], [7.364, 9.551, 12.496], [9.373, 4.705, 7.723], [8.545, 2.413, 12.165], [1.541, 8.38, 13.633], [2.12, 9.707, 12.812], [4.89, 8.663, 6.341], [9.807, 6.084, 11.608], [8.916, 7.434, 11.408], [5.511, 5.79, 9.708], [7.536, 7.092, 10.67], [7.107, 9.97, 10.922], [3.679, 10.112, 8.18], [10.27, 10.38, 7.197], [7.418, 0.045, 9.406], [9.988, 9.17, 8.211], [6.169, 7.696, 6.797], [6.127, 0.39, 8.362], [6.121, 7.257, 9.892], [4.643, 2.223, 11.457], [9.416, 6.224, 5.44], [9.2, 7.764, 5.934], [9.869, 3.183, 10.071], [3.267, 2.414, 12.219], [4.17, 6.946, 13.054], [1.504, 4.859, 12.155], [0.997, 8.564, 10.371], [8.571, 9.499, 8.888], [10.389, 3.931, 8.736], [5.047, 8.093, 10.769], [7.992, 1.531, 9.667], [7.438, 4.04, 10.407], [1.654, 7.129, 10.813], [9.911, 8.334, 10.53], [9.216, 4.729, 6.093], [3.746, 9.859, 6.56], [6.428, 7.874, 8.42], [5.076, 3.48, 5.931], [2.205, 9.547, 6.019], [0.645, 10.102, 5.864], [0.906, 2.618, 6.194], [0.977, 9.071, 8.831], [0.717, 1.18, 5.392], [4.935, 3.423, 10.399], [3.995, 2.358, 6.46], [5.842, 6.102, 6.499], [2.51, 2.918, 6.068], [4.596, 0.791, 8.843], [4.535, 0.919, 10.444], [0.59, 2.769, 7.814], [10.373, 3.712, 5.517], [3.705, 9.529, 12.608], [10.183, 8.895, 5.168], [6.094, 8.756, 13.084], [8.377, 7.533, 17.056], [9.614, 0.35, 15.371], [9.736, 4.622, 23.009], [6.23, 3.565, 19.203], [7.935, 4.677, 19.365], [2.821, 3.672, 19.247], [0.986, 0.487, 23.302], [6.235, 8.395, 24.399], [2.731, 3.148, 24.402], [6.235, 9.869, 23.01], [4.518, 3.288, 20.986], [9.743, 2.277, 20.748], [6.235, 1.896, 22.817], [9.289, 2.69, 16.742], [4.45, 6.006, 21.041], [4.483, 1.852, 24.774], [0.985, 1.857, 24.774], [4.48, 0.751, 21.22], [6.239, 2.174, 20.739], [9.735, 3.15, 24.402], [2.736, 9.872, 23.016], [9.735, 7.49, 20.661], [6.232, 3.147, 24.401], [1.049, 8.568, 20.864], [0.985, 7.105, 24.775], [9.738, 8.4, 24.403], [4.497, 10.077, 19.585], [2.736, 1.899, 22.816], [6.113, 0.818, 19.27], [4.485, 0.485, 23.301], [4.483, 5.733, 23.295], [7.873, 10.022, 19.516], [6.238, 7.145, 22.812], [9.937, 6.305, 18.845], [7.981, 1.852, 24.773], [0.97, 10.124, 19.441], [8.076, 6.015, 20.998], [2.771, 2.202, 20.731], [7.986, 7.102, 24.768], [0.984, 5.738, 23.299], [6.233, 7.412, 20.655], [0.981, 4.299, 24.828], [7.973, 3.29, 20.946], [1.031, 3.305, 20.931], [0.664, 0.172, 17.388], [4.484, 4.293, 24.823], [1.035, 4.728, 19.4], [2.853, 9.112, 16.28], [9.741, 1.901, 22.818], [2.736, 8.397, 24.401], [6.197, 8.854, 19.19], [4.684, 7.511, 17.288], [0.992, 6.023, 21.058], [7.99, 0.758, 21.149], [7.983, 4.294, 24.824], [9.76, 3.773, 19.273], [9.738, 9.872, 23.015], [7.951, 8.51, 20.976], [10.066, 3.805, 14.348], [6.234, 4.619, 23.009], [2.706, 7.411, 20.667], [0.925, 0.776, 21.128], [4.486, 7.1, 24.768], [2.734, 7.149, 22.815], [9.746, 7.151, 22.816], [9.697, 1.051, 19.14], [7.984, 5.734, 23.297], [9.693, 9.02, 19.282], [2.732, 4.621, 23.013], [7.985, 0.483, 23.302], [4.487, 9.542, 24.826], [7.984, 9.544, 24.827], [0.987, 9.547, 24.832], [4.58, 4.696, 19.421], [6.613, 6.386, 16.726], [3.027, 2.244, 16.582], [7.808, 4.663, 17.284], [1.493, 9.763, 11.312], [4.416, 8.543, 20.921], [2.791, 0.78, 19.296], [2.869, 3.945, 16.497], [7.596, 2.798, 14.6], [1.505, 2.789, 13.245], [2.933, 7.626, 17.237], [7.616, 0.355, 13.407], [4.412, 4.655, 17.238], [2.348, 6.27, 13.728], [0.863, 9.551, 15.43], [0.636, 7.82, 16.973], [9.931, 5.612, 16.172], [1.61, 0.471, 13.701], [2.64, 6.345, 15.988], [7.971, 0.08, 17.475], [1.338, 4.325, 17.336], [9.462, 0.949, 17.039], [2.589, 4.117, 14.671], [2.644, 6.294, 18.905], [6.266, 6.101, 19.066], [7.58, 5.447, 14.855], [8.735, 4.232, 15.474]]}, "structure_after_r2SCAN": {"cell_angstrom": [10.5, 10.5, 30.0], "elements": "Si Si Si O O Si O Si O O O O O Si O Si O Si O O O Si O O Si O O O O O Si Si Si O Si Si O Si O O O O Si O Si O O O O O Si Si O O O Si Si O O O Si O O Si O O O O O O O O O O Hf O Hf Hf Hf O O Hf O O O O O O Hf Hf O Hf Hf O O Hf Hf O O Hf Hf Hf O O O Hf O Hf O Hf Hf O O O O O Hf O O Hf O O O O O O O O O O Hf O O O O O Hf O O Hf O O O Hf Dy O O O O O W O Dy W O O Dy Dy O O O O O O W O O O O W", "tags": "01111111100001010101110111110010001100111110011111000000000100001001011121112222112112211221212212122121211122121112112211112121121122212122222111111111111111111111111111", "positions_angstrom": [[6.223, 4.49, 6.537], [6.037, 4.277, 9.62], [8.403, 2.762, 10.575], [5.888, 2.115, 12.462], [8.6, 8.437, 12.641], [0.789, 5.688, 10.916], [0.818, 5.087, 9.412], [9.812, 6.821, 17.04], [2.697, 8.73, 18.713], [4.187, 0.811, 5.886], [7.568, 8.087, 5.988], [6.368, 3.982, 8.065], [7.666, 4.291, 5.789], [4.752, 8.238, 12.336], [9.73, 7.758, 7.469], [7.332, 1.92, 13.186], [4.166, 2.169, 8.081], [7.361, 9.519, 12.478], [9.373, 4.705, 7.723], [8.518, 2.335, 12.123], [1.557, 8.323, 13.498], [2.175, 9.67, 12.743], [4.89, 8.663, 6.341], [9.812, 6.074, 11.569], [8.927, 7.432, 11.391], [5.509, 5.785, 9.719], [7.55, 7.095, 10.652], [7.117, 9.977, 10.918], [3.679, 10.112, 8.18], [10.27, 10.38, 7.197], [7.42, 0.047, 9.396], [9.988, 9.17, 8.211], [6.169, 7.696, 6.797], [6.127, 0.39, 8.362], [6.131, 7.246, 9.881], [4.622, 2.213, 11.427], [9.416, 6.224, 5.44], [9.2, 7.764, 5.934], [9.868, 3.208, 10.084], [3.239, 2.386, 12.17], [4.184, 6.885, 12.969], [1.482, 4.781, 12.05], [1.024, 8.545, 10.352], [8.571, 9.499, 8.888], [10.389, 3.931, 8.736], [5.058, 8.103, 10.734], [8.006, 1.536, 9.621], [7.427, 4.028, 10.416], [1.661, 7.101, 10.802], [9.937, 8.348, 10.545], [9.216, 4.729, 6.093], [3.746, 9.859, 6.56], [6.428, 7.874, 8.42], [5.076, 3.48, 5.931], [2.205, 9.547, 6.019], [0.645, 10.102, 5.864], [0.906, 2.618, 6.194], [0.977, 9.071, 8.831], [0.717, 1.18, 5.392], [4.922, 3.414, 10.376], [3.995, 2.358, 6.46], [5.842, 6.102, 6.499], [2.51, 2.918, 6.068], [4.596, 0.791, 8.843], [4.531, 0.898, 10.439], [0.59, 2.769, 7.814], [10.373, 3.712, 5.517], [3.764, 9.5, 12.616], [10.183, 8.895, 5.168], [6.127, 8.668, 13.065], [8.363, 7.505, 16.877], [9.618, 0.353, 15.148], [9.704, 4.543, 22.759], [6.199, 3.483, 18.957], [7.892, 4.6, 19.142], [2.794, 3.591, 19.009], [0.955, 0.408, 23.052], [6.204, 8.316, 24.149], [2.7, 3.069, 24.152], [6.204, 9.79, 22.76], [4.489, 3.212, 20.744], [9.711, 2.212, 20.508], [6.203, 1.817, 22.567], [9.339, 2.686, 16.557], [4.421, 5.934, 20.802], [4.452, 1.773, 24.524], [0.953, 1.778, 24.524], [4.45, 0.671, 20.97], [6.205, 2.091, 20.487], [9.703, 3.071, 24.152], [2.705, 9.793, 22.766], [9.707, 7.43, 20.426], [6.2, 3.068, 24.151], [1.019, 8.499, 20.629], [0.953, 7.026, 24.525], [9.706, 8.32, 24.153], [4.465, 9.998, 19.332], [2.704, 1.82, 22.566], [6.07, 0.741, 19.019], [4.453, 0.406, 23.051], [4.451, 5.654, 23.045], [7.838, 9.949, 19.253], [6.206, 7.066, 22.562], [9.925, 6.247, 18.632], [7.949, 1.773, 24.523], [0.944, 10.052, 19.204], [8.044, 5.941, 20.763], [2.741, 2.126, 20.482], [7.954, 7.023, 24.518], [0.952, 5.659, 23.049], [6.2, 7.344, 20.406], [0.949, 4.22, 24.578], [7.929, 3.21, 20.713], [1.006, 3.232, 20.695], [0.641, 0.134, 17.169], [4.452, 4.214, 24.573], [1.005, 4.653, 19.17], [2.819, 9.042, 16.061], [9.709, 1.822, 22.568], [2.704, 8.318, 24.151], [6.169, 8.774, 18.937], [4.649, 7.447, 17.082], [0.967, 5.952, 20.828], [7.953, 0.675, 20.895], [7.952, 4.215, 24.574], [9.722, 3.717, 19.061], [9.706, 9.792, 22.765], [7.915, 8.438, 20.72], [10.022, 3.785, 14.152], [6.202, 4.54, 22.759], [2.676, 7.339, 20.435], [0.892, 0.705, 20.884], [4.455, 7.021, 24.518], [2.702, 7.07, 22.565], [9.714, 7.072, 22.566], [9.672, 0.989, 18.906], [7.952, 5.655, 23.047], [9.666, 8.955, 19.048], [2.7, 4.542, 22.763], [7.953, 0.404, 23.052], [4.455, 9.463, 24.576], [7.952, 9.464, 24.577], [0.956, 9.468, 24.582], [4.55, 4.619, 19.181], [6.597, 6.38, 16.501], [2.984, 2.161, 16.358], [7.782, 4.633, 17.064], [1.597, 9.751, 11.233], [4.389, 8.475, 20.679], [2.761, 0.707, 19.053], [2.834, 3.862, 16.311], [7.543, 2.785, 14.532], [1.436, 2.721, 13.131], [2.897, 7.562, 17.024], [7.547, 0.32, 13.404], [4.388, 4.577, 17.022], [2.335, 6.208, 13.568], [0.8, 9.468, 15.255], [0.626, 7.777, 16.816], [9.924, 5.592, 15.972], [1.616, 0.412, 13.624], [2.594, 6.264, 15.803], [7.947, 0.078, 17.236], [1.285, 4.231, 17.128], [9.454, 0.937, 16.818], [2.552, 4.057, 14.496], [2.62, 6.217, 18.686], [6.236, 6.026, 18.828], [7.584, 5.46, 14.64], [8.706, 4.226, 15.281]]}, "notes_on_the_results": {"known_limit": "Where our DFT code holds a lanthanide's 4f shell in the core, it uses pslibrary's PAW files with an added f projector. That projector was set by agreement with VASP, so a repeat in VASP isn't wholly independent. "}, "run_times": ["melt and quench of 2 cells with the learned potential PET-MAD, 64 runs (170 atoms): 2,054 to 5,430 s each on 4 vCPUs (AMD EPYC, Intel Xeon).", "r²SCAN relaxation in our DFT code, 128 runs (170 atoms): 115 to 960 s each on 16 vCPUs (AMD EPYC, Intel Xeon).", "HSE06 single point in our DFT code, 4 runs (170 atoms): 704 to 1,156 s each on 16 vCPUs (AMD EPYC, Intel Xeon)."]}